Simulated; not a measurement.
{"formula": "V6RhPt", "space_group": "Pm-3", "property": "relaxed structure and formation energy", "method": {"name": "r²SCAN", "program": "dft", "known_error": "On alloys and other crystals with few anions or none in our tests, it missed measured formation enthalpies by 0.05 eV per atom and volumes by 1.5% on average. Its competing phases and elements may have used any of our builds. Put on one zero, their energies agreed within 0.13 meV per atom in nine of ten, but about one magnetic run in fifty ended in another state."}, "notes": ["A learned potential took the relaxation's first steps, and DFT finished it. No distortion of lower symmetry was looked for, except any that an order of spins or orbitals brings, so the crystal may be unstable against one.", "The values with spin–orbit coupling rest on a further run, with no atom moved. All the others leave it out.", "The hull is built from a list of measured and predicted phases of these elements, in the same method. Most of those were relaxed by a learned potential and then loosely by DFT, which in a few left the potential's cell as it was.", "In our tests the cohesive energies of 22 transition metals missed by 0.4 eV per atom on average, and a compound carries its elements' errors in proportion.", "The states at the Fermi level are averaged over about 0.1 eV.", "The formation energy is relative to bcc V, fcc Rh and fcc Pt.", "Our list of phases has no other structure of this formula, so none was compared."], "structure": {"cell": {"a": 4.765}, "sites": [["V", "6f", 0.2482, 0, 0.5], ["Rh", "1a", 0, 0, 0], ["Pt", "1b", 0.5, 0.5, 0.5]], "relaxed_in": "r²SCAN", "before_relaxation": {"source": "a calculated one from the Open Quantum Materials Database", "space_group": "Pm-3", "cell": {"a": 4.769}, "sites": [["V", "6f", 0.2477, 0, 0.5], ["Rh", "1a", 0, 0, 0], ["Pt", "1b", 0.5, 0.5, 0.5]]}}, "values": {"formation_energy_eV_per_atom": -0.424, "energy_above_hull_meV_per_atom": 4, "cohesive_energy_eV_per_atom": 5.32, "band_gap_eV": 0.0, "states_at_fermi_level_per_eV_per_atom": 1.08, "unenhanced_sommerfeld_coefficient_mJ_per_K2_per_mol_of_atoms": 2.54, "density_g_per_cm3": 9.26, "volume_Å3_per_atom": 13.53, "magnetic_order": "none", "formation_energy_with_spin_orbit_eV_per_atom": -0.431, "band_gap_with_spin_orbit_eV": 0.0, "states_at_fermi_level_with_spin_orbit_per_eV_per_atom": 1.02, "dimensions_of_bonding": 3, "is_polar": false, "nearest_neighbours_Å": {"V–V": 2.37, "V–Rh": 2.66, "V–Pt": 2.67}, "neighbours": {"V": "10 V (1 at 2.37, 1 at 2.40 and 8 at 2.92 Å), 2 Rh at 2.66 Å and 2 Pt at 2.67 Å", "Rh": "12 V at 2.66 Å [icosahedron]", "Pt": "12 V at 2.67 Å [icosahedron]"}, "lowest_mixture_of_other_formulas": [{"formula": "V3Rh", "space_group": "Pm-3n", "share_of_atoms": 0.5, "formation_energy_eV_per_atom": -0.365, "structure_is_from": "the Materials Project"}, {"formula": "V3Pt", "space_group": "Pm-3n", "share_of_atoms": 0.5, "formation_energy_eV_per_atom": -0.492, "structure_is_from": "the Materials Project"}], "energy_above_that_mixture_meV_per_atom": 4}, "notes_on_the_results": {"notes": ["The relaxed crystal is itself among the listed phases, one from OQMD.", "No lower state came from starting with parallel or opposed spins."]}, "run_times": {"relaxation_and_ground_state": ["The learned potential PET-OMat, first guess at the structure, which DFT may not use (8 atoms): 11 s on 4 vCPUs (AMD EPYC).", "r²SCAN single point, 8 runs (8 atoms): from 7 s (432 k-points, light settings) to 45 s (432 k-points, spin-polarised, light settings) on 4 vCPUs (AMD EPYC), summing to 2.0 min.", "r²SCAN single point, 3 runs (16 atoms, spin-polarised, light settings): from 14 s (6×6×6 k-mesh) to 21 s (216 k-points) on 16 vCPUs (AMD EPYC), summing to 49 s.", "r²SCAN relaxation (8 atoms, 432 k-points, 5 steps): 13 s on 4 vCPUs (AMD EPYC).", "r²SCAN single point with band energies (8 atoms, 432 k-points, bands at 121 k-points): 15 s on 4 vCPUs (AMD EPYC).", "r²SCAN single point with density of states (8 atoms, 250 k-points, 2,000-point k-mesh for the density of states): 12 s on 4 vCPUs (AMD EPYC).", "r²SCAN+SOC single point with density of states (8 atoms, 250 k-points, 2,000-point k-mesh for the density of states): 14 s on 16 vCPUs (AMD EPYC).", "Together these used 28 vCPU-minutes."]}}